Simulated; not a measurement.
{"formula": "CsGa2Bi2", "space_group": "I4/mmm", "property": "optical response and colour of a metal", "method": {"name": "r²SCAN+rVV10", "program": "dft", "known_error": "In our tests on 21 metals, its reflectance near 633 nm missed the measured one by 4 percentage points in the median, but by 19 to 28 in copper, TiN and AuAl₂, and in an earlier test by 38 in VN."}, "notes": ["The spectrum is that of independent particles, without local fields or spin–orbit coupling. The free electrons' damping isn't calculated, but taken as 0.1 eV. The transitions between bands are smeared by 0.1 eV, and their lifetimes, which would smooth peaks and dips, are left out.", "A reflectance is a flat surface's at normal incidence, and the colour is that of its mirror reflection in daylight. They and ε are means over polarisations. The film is free-standing and has that mean ε, and the sunlight is AM1.5G. The sphere is far smaller than the wavelength, and a value for a range is a mean over photon energy. The dip is the lowest clear local minimum from 390 to 750 nm, and its place is only rough.", "The lowest plasmon is taken as the first energy at which ε₁ rises through zero with an ε₂ under 2, or under 5 if that zero is sharp. The strongest peak of energy loss can lie far higher."], "values": {"unscreened_plasma_energy_of_free_electrons_eV": 3.69, "least_unscreened_plasma_energy_over_polarisations_eV": 0.51, "polarisation_of_plasmon_and_onset": "across c", "lowest_plasmon_eV": 1.07, "interband_onset_eV": null, "width_of_clear_window_above_plasmon_eV": 0.0, "reflectance_percent": {"450 nm": 40, "550 nm": 41, "633 nm": 44, "650 nm": 45}, "permittivity_at_633_nm": {"ε1": 6.1, "ε2": 14}, "dip_in_reflectance": {"wavelength_nm": 420, "reflectance_percent": 40}, "interband_ε2": {"0.5 eV": 0.46, "0.75 eV": 0.85, "1 eV": 1.6, "1.25 eV": 2.6, "1.5 eV": 8.7, "2 eV": 13, "3 eV": 9.6, "5 eV": 8.6}, "colour_CIELAB": {"L*": 71, "a*": 2, "b*": 2, "C*": 2}, "sunlight_absorbed_by_an_opaque_piece_percent": 57, "daylight_through_a_10_nm_film_percent": 34, "width_of_hyperbolic_range_eV": 0.7, "absorption_of_a_small_sphere_in_water_um2_per_um3": {"400 to 700 nm": 13, "700 to 1350 nm": 6.3}, "mean_interband_ε2_from_800_to_2500_nm": 2.5}, "structure": {"cell": {"a": 4.721, "c": 15.303}, "sites": [["Cs", "2a", 0, 0, 0], ["Ga", "4d", 0, 0.5, 0.25], ["Bi", "4e", 0, 0, 0.3562]], "relaxed_in": "r²SCAN+rVV10", "starting_structure": "a calculated one from the Open Quantum Materials Database"}, "ground_state": {"method": "r²SCAN+rVV10", "program": "dft", "energy_above_hull_meV_per_atom": 0, "magnetic_order": "none"}, "notes_on_the_results": {"notes": ["The free electrons' plasma energy is 3.69 eV (4.5 across c and 0.5 along c). The plasmon is given for light polarised across c, where the crystal conducts best. With the transitions between bands, the lowest plasmon lies at 1.07 eV, where that polarisation's ε₁ rises through zero and ε₂, with the free electrons' part, is 2.7. With such a loss a zero counts only if its width is under a fifth of its energy, and this one's width is 0.13 eV, which depends on the assumed damping. By axis, the lowest plasmons are: 1.07 eV across c and none under 8 eV (a zero at 4.28 eV is too damped) along c.", "Up to 8 eV, the mean ε₂ of the transitions between bands has local peaks of 16 at 1.8 eV and 15 at 4.0 eV. For light polarised across c, the ε₂ of the transitions between bands is already over 1 at 0.3 eV, the lowest energy that is looked at, so no onset is given. But it falls under 1 higher up. Counting only energies below 5 eV, it stays there longest from 0.36 eV, and that stretch ends at 1.06 eV. It is over 1 at the plasmon, so no clear window, in which it would stay under 1, opens there.", "At 633 nm, by axis, ε is 3.2 + 18i across c and 12 + 6.5i along c. Depending on the polarisation, it reflects 49% across c and 34% along c, a contrast of 15 points.", "Between 0.5 and 5 eV, a small sphere of it in water absorbs with its most prominent peak at 0.99 eV, where its cross-section for each volume is 26 μm² per μm³ and ε is −3.5 + 2.8i for the polarisation that absorbs most. By 5 eV that cross-section has risen further, to 49. The sphere's plasmon needs ε₁ near −3.5 and a small ε₂.", "From 0.3 eV, the lowest energy that is looked at, to 1.00 eV the crystal is hyperbolic: ε₁ is negative for one polarisation and positive for another, and in both larger in size than ε₂. The loss matters least at 0.64 eV, where ε is −34 + 7.9i across c and 14 + 1.1i along c. Its upper end is set by the negative ε₁, and just beyond it ε is −2.5 + 2.7i across c.", "The remaining notes are on the crystal's structure and ground state.", "Spin–orbit coupling takes the ground state's density of states at the Fermi level from 0.13 to 0.17 per eV per atom."]}, "run_times": {"this_property": ["r²SCAN+rVV10 single point with independent-particle optics (5 atoms, 400 k-points, 200-point k-mesh for the optics, 80 bands, k·p interpolation between the k-points): 49 s on 4 vCPUs (Intel Xeon)."]}}